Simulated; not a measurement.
{"formula": "SiSeS", "space_group": "P2_1/c", "property": "lattice thermal conductivity", "of": {"temperature_K": 300}, "method": {"name": "the phonons' Boltzmann equation with three-phonon, four-phonon and isotope scattering, and wave-like tunnelling between branches, on forces from r²SCAN+rVV10", "program": "The DFT code, phono3py 4.13 and FourPhonon 1.3, with our own scripts for the force constants", "known_error": "In our test of r²SCAN+rVV10 near 300 K on 14 crystals of layers or chains, and none of molecules, it was typically a factor of 1.4 from the measured value, and mostly too high."}, "notes": ["Se and S are ordered here on sites with like surroundings, over which a real sample may mix them at random. The conductivity is the ordered model's. Scattering by disorder is left out, so the disordered alloy's may be several times lower, above all where it mixes unlike masses.", "The conductivity is a mean over directions, for the perfect lattice as it is at 0 K, whether or not that survives to this temperature.", "The force constants were fitted to the forces in 118 randomly displaced supercells, with Born charges found by perturbation theory with r²SCAN.", "Across weak bonds the value is the least sure: in three layered crystals, other random supercells moved it by 11 to 24%, and the ratio of the best direction to the worst by up to 37%.", "The strongest bonds set the cubic forces' share, which says little of a loosely held atom.", "The carriers' medians are weighted by the heat that each mode carries, and that of the free path needn't be the product of the other two. These medians follow whichever modes still carry the heat, so more scattering can raise them.", "The carriers' speed along a direction is only its part that way, and the figures that name no direction are of the mean.", "Branches are counted from the lowest at each wavevector.", "The phonons' mesh has 891 wavevectors, and a listed mode's share of the heat is that of all its equivalent wavevectors together. The modes nearest Γ also stand for the longer waves that the mesh misses, so their shares, and those of the lowest frequencies, depend on the mesh.", "Tunnelling between branches is in the conductivity, and is left out of the shares of the heat and of the medians.", "The grains' walls are taken to scatter every phonon. The values by axis within one grain have the bulk crystal's tunnelling.", "Wavevectors q are in the reciprocal axes of the conventional cell.", "The remaining notes are on the crystal's structure and ground state.", "The gap in r²SCAN+rVV10 is typically 20 to 30% too narrow, by our tests."], "values": {"conductivity_W_per_m_K": 3.3, "conductivity_by_axis_W_per_m_K": {"a": 1.3, "b": 3.0, "c": 6.0}, "principal_conductivities_W_per_m_K": [0.87, 3.0, 6.0], "isotopically_pure_conductivity_W_per_m_K": 3.4, "conductivity_in_100_nm_grains_W_per_m_K": 2.5, "conductivity_by_axis_within_one_100_nm_grain_W_per_m_K": {"a": 0.92, "b": 2.4, "c": 4.3}, "frequency_below_which_heat_is_carried_in_100_nm_grains_cm-1": {"50%": 52, "90%": 203}, "percent_of_heat_by_the_lowest_three_branches_in_100_nm_grains": 54, "lattice_thermal_diffusivity_mm2_per_s": 2.3, "isochoric_heat_capacity_MJ_per_m3_K": 1.4, "heat_carriers": {"median_free_path_nm": 21, "median_speed_km_per_s": 1.9, "median_lifetime_ps": 11, "percent_of_heat_capacity_that_carries_half_the_heat": 2.9}, "heat_carriers_along_the_best_direction": {"median_speed_km_per_s": 1.8, "median_lifetime_ps": 12, "percent_of_heat_capacity_that_carries_half_the_heat": 1.8}, "heat_carriers_along_the_worst_direction": {"median_speed_km_per_s": 1.2, "median_lifetime_ps": 16, "percent_of_heat_capacity_that_carries_half_the_heat": 0.51}, "frequency_below_which_heat_is_carried_cm-1": {"50%": 44, "90%": 181}, "percent_of_heat_by_frequency_cm-1": {"0 to 50": 58, "50 to 100": 18, "100 to 150": 8, "150 to 200": 9, "200 to 250": 1, "250 to 300": 0, "300 to 350": 0, "350 to 400": 2, "over 400": 5}, "percent_of_heat_by_branch": {"1": 22, "2": 19, "3": 22, "4": 2, "5": 1, "6": 2, "7 to 36": 32}, "modes_that_carry_the_most_heat": [{"branch": 3, "at": "q = (1/9, 0, −1/11)", "equivalent_wavevectors": 2, "frequency_cm-1": 23, "speed_km_per_s": 4.5, "lifetime_ps": 64, "percent_of_heat": 2.4}, {"branch": 3, "at": "q = (0, 0, 1/11)", "equivalent_wavevectors": 2, "frequency_cm-1": 24, "speed_km_per_s": 4.6, "lifetime_ps": 58, "percent_of_heat": 2.2}, {"branch": 3, "at": "q = (0, 1/9, 1/11)", "equivalent_wavevectors": 4, "frequency_cm-1": 29, "speed_km_per_s": 4.2, "lifetime_ps": 32, "percent_of_heat": 1.7}, {"branch": 1, "at": "q = (1/9, 1/9, 0)", "equivalent_wavevectors": 4, "frequency_cm-1": 10, "speed_km_per_s": 2.6, "lifetime_ps": 57, "percent_of_heat": 1.2}, {"branch": 3, "at": "q = (1/9, 1/9, −1/11)", "equivalent_wavevectors": 4, "frequency_cm-1": 30, "speed_km_per_s": 4.0, "lifetime_ps": 23, "percent_of_heat": 1.2}, {"branch": 2, "at": "q = (0, 0, 1/11)", "equivalent_wavevectors": 2, "frequency_cm-1": 12, "speed_km_per_s": 2.6, "lifetime_ps": 78, "percent_of_heat": 1.0}, {"branch": 3, "at": "q = (0, 1/9, 0)", "equivalent_wavevectors": 2, "frequency_cm-1": 14, "speed_km_per_s": 2.9, "lifetime_ps": 69, "percent_of_heat": 0.9}, {"branch": 2, "at": "q = (0, 1/9, 1/11)", "equivalent_wavevectors": 4, "frequency_cm-1": 16, "speed_km_per_s": 2.4, "lifetime_ps": 52, "percent_of_heat": 0.9}], "heat_capacity_weighted_anharmonic_linewidth_percent_of_frequency": 0.94, "cubic_forces_at_classical_thermal_displacements_percent_of_harmonic": 16, "four_phonon_percent_of_heat_carrying_phonons_scattering": 14, "tunnelling_percent_of_conductivity": 2}, "structure": {"cell": {"a": 6.657, "b": 7.685, "c": 6.173, "beta": 108.12}, "sites": [["Si", "4e", 0.1267, 0.1316, 0.1242], ["Se", "4e", 0.2684, 0.129, 0.5122], ["S", "4e", 0.2099, 0.6148, 0.5143]], "relaxed_in": "r²SCAN+rVV10", "starting_structure": "a calculated one, made by putting other elements into a structure from the Materials Project or the Crystallography Open Database and relaxing it with the learned potential PET-OMat"}, "ground_state": {"method": "r²SCAN+rVV10", "program": "dft", "energy_above_hull_meV_per_atom": 5, "magnetic_order": "none"}, "notes_on_the_results": {"notes": ["The direction of the lowest principal value lies 2° from the normal to b and c.", "The conductivity would be 18% higher without four-phonon scattering, and 3% lower in the relaxation-time approximation.", "Our own correction for the longest sound waves, which phono3py's mesh samples poorly, gives 7% of the conductivity.", "By the fitted force constants, the lowest optical mode at Γ is 59 cm⁻¹, with 83% of its kinetic energy on Se; and the lowest mode of the waves that double the cell, at q = (1/2, 0, 0), is 24 cm⁻¹, moving the atoms mostly along b, with 58% of its kinetic energy on Se, 22% on S and 20% on Si. Under 40 cm⁻¹ the fit can be off by tens of cm⁻¹, and can hide a weak instability.", "A separate calculation of its harmonic spectrum, by frozen waves, found no imaginary mode at its own wavevectors."]}, "run_times": {"this_property": ["Drawing of randomly displaced supercells: 1 s on 4 vCPUs (Intel Xeon).", "r²SCAN+rVV10 single point, 122 runs: from 7 s (36 atoms, 2×2×2 k-mesh) to 39 s (60 atoms, 18 k-points) on 16 vCPUs, summing to 30 min.", "r²SCAN DFPT permittivity and Born charges with their ground state (12 atoms, 36 k-points, further k-points of its own for the field's response): 16 s on 16 vCPUs (AMD EPYC).", "phono3py and FourPhonon, phonon Boltzmann transport with three-phonon scattering and randomly sampled four-phonon processes, after a fit of force constants to given forces (12 atoms, 891 three-phonon q-points): 7.8 min on 16 vCPUs (AMD EPYC).", "Together these used 10 vCPU-hours."]}}